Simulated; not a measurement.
{"formula": "Zr6Rh7Al16", "space_group": "Fm-3m", "property": "thermal expansion", "method": {"name": "harmonic phonons by finite displacements in r²SCAN", "program": "Our DFT code for the forces and phonopy 4.13 for the interpolation, with our own scripts for the force constants and sums", "known_error": "In our tests of r²SCAN, 11 of 136 crystals with a measured structure had an imaginary mode, and in 7 crystals whose lowest mode was at 20i to 73i cm⁻¹, VASP's lay within 9 cm⁻¹ of it."}, "notes": ["The electrons are smeared by 0.15 eV, which weakens any anomaly that comes from the Fermi surface.", "The k-points can move a metal's low modes far: in our tests a denser mesh raised one by half in one metal, and made a large imaginary one real in another.", "The spectrum is that of this magnetic state, and weak moments that the real metal lacks could hide an instability."], "caution": "Some of these results are doubtful; see the notes after them.", "values": {"mean_linear_expansion_at_300_K_1e-6_per_K": null}, "structure": {"cell": {"a": 12.273}, "sites": [["Zr", "24e", 0.3102, 0, 0], ["Rh", "4a", 0, 0, 0], ["Rh", "24d", 0, 0.25, 0.25], ["Al", "32f", 0.1195, 0.1195, 0.1195], ["Al", "32f", 0.3355, 0.3355, 0.3355]], "relaxed_in": "r²SCAN", "starting_structure": "a calculated one from the Materials Project"}, "ground_state": {"method": "r²SCAN", "program": "our DFT code", "energy_above_hull_meV_per_atom": 0, "magnetic_order": "ferromagnetic", "kind_of_order_is_decided_in_this_method": false}, "notes_on_the_results": {"notes": ["No expansion was calculated, since the quasi-harmonic approximation needs every phonon to be real.", "The imaginary modes weren't calculated again with more k-points, although too few can make one where the bands are steep.", "There are imaginary modes at 1 of the 3 wavevectors that were calculated. The lowest calculated mode is 37i cm⁻¹ at X. It has 76% of its kinetic energy on Zr and 16% on Rh, and moves the atoms mostly across the wavevector. Zr moves furthest. So in r²SCAN the crystal would distort at 0 K, but that functional can invent such a mode in a magnetic metal. In our test it gave a stable ferromagnet (hcp Co) a mode of about 250i cm⁻¹ in two codes, where PBEsol has a real one at 266 cm⁻¹.", "The remaining notes are on the crystal's structure and ground state.", "The magnetic order is undecided, since a rougher run with opposed spins, which are slight within the atomic spheres, ended near or below parallel spins and wasn't followed up. DFT often gives a metal weak moments that the real one lacks, so this one's may not be real."]}, "run_times": {"this_property": ["Our DFT code, r²SCAN single point, 28 runs (spin-polarised): from 30 s (29 atoms, 128 k-points) to 8.3 min (58 atoms, 64 k-points) on 16 vCPUs, summing to 2.1 h.", "phonopy, phonon spectrum and thermal properties from given force constants (29 atoms): 3 s on 4 vCPUs (Intel Xeon).", "phonopy, phonon density of states from given force constants (29 atoms): 3 s on 4 vCPUs (Intel Xeon).", "Together these used 34 vCPU-hours."]}}